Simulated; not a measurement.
{"formula": "Ba8AuN2", "space_group": "C2/c", "property": "relaxed structure and formation energy", "method": {"name": "r²SCAN+rVV10", "program": "dft", "known_error": "On crystals of molecules or chains in our tests, it missed measured formation enthalpies by 0.07 eV per atom and volumes by 3% on average. Its competing phases and elements may have used any of our builds. Put on one zero, their energies agreed within 0.13 meV per atom in nine of ten, but about one magnetic run in fifty ended in another state."}, "notes": ["A learned potential took the relaxation's first steps, and DFT finished it. No distortion of lower symmetry was looked for, except any that an order of spins or orbitals brings, so the crystal may be unstable against one.", "In our tests the cohesive energies of 22 transition metals missed by 0.4 eV per atom on average, and a compound carries its elements' errors in proportion.", "The states at the Fermi level are averaged over about 0.1 eV.", "A label such as Ba1 counts that element's sites, in the structure's order.", "The formation energy is relative to bcc Ba, fcc Au and N₂ molecules."], "caution": "Some of these results are doubtful; see the notes after them.", "structure": {"cell": {"a": 20.068, "b": 11.083, "c": 12.826, "beta": 129.77}, "sites": [["Ba", "8f", 0.0643, 0.1735, 0.1208], ["Ba", "8f", 0.1271, 0.2347, 0.7739], ["Ba", "8f", 0.1071, 0.4443, 0.4927], ["Ba", "8f", 0.1791, 0.0985, 0.5391], ["Au", "4e", 0, 0.977, 0.25], ["N", "8f", 0.0879, 0.2427, 0.5481]], "relaxed_in": "r²SCAN+rVV10", "before_relaxation": {"source": "a calculated one from the Alexandria database", "space_group": "C2/c", "cell": {"a": 21.924, "b": 9.629, "c": 14.974, "beta": 131.49}, "sites": [["Ba", "8f", 0.059, 0.2394, 0.1698], ["Ba", "8f", 0.0925, 0.25, 0.7004], ["Ba", "8f", 0.1533, 0.4665, 0.5289], ["Ba", "8f", 0.16, 0.0433, 0.5346], ["Au", "4e", 0, 0.9802, 0.25], ["N", "8f", 0.0875, 0.2546, 0.5265]]}}, "values": {"formation_energy_eV_per_atom": -0.452, "cohesive_energy_eV_per_atom": 3.29, "band_gap_eV": 0.0, "states_at_fermi_level_per_eV_per_atom": 0.48, "unenhanced_sommerfeld_coefficient_mJ_per_K2_per_mol_of_atoms": 1.14, "density_g_per_cm3": 4.01, "volume_Å3_per_atom": 49.84, "magnetic_order": "antiferromagnetic", "kind_of_order_is_decided_in_this_method": true, "net_moment_μB_per_formula_unit": 0.0, "dimensions_of_bonding": 1, "is_polar": false, "nearest_neighbours_Å": {"Ba–N": 2.45, "Ba–Au": 3.33}, "neighbours": {"Ba1": "1 N at 2.48 Å and 1 Au at 3.45 Å (N–Ba–Au 89°)", "Ba2": "1 N at 2.47 Å and 1 Au at 3.33 Å (N–Ba–Au 105°)", "Ba3": "1 N at 2.45 Å", "Ba4": "1 N at 2.49 Å and 1 Au at 3.38 Å (N–Ba–Au 91°)", "Au": "6 Ba (2 at 3.33, 2 at 3.38 and 2 at 3.45 Å) [distorted trigonal prism]", "N": "4 Ba at 2.45 to 2.49 Å [NBa₄ tetrahedron]"}, "shortest_distances_of_other_pairs_Å": {"Ba–Ba": 3.99}, "energy_above_hull_meV_per_atom": null}, "notes_on_the_results": {"notes": ["The energy above the hull has no value, since the competing phases weren't searched for spins that no one atom holds, which could lower them too. Nor were the elements, so the formation energy may be too low. The crystal's state without spin lies at least 59 meV per atom above the hull, by our list of measured and predicted phases in the same method, and perhaps much more.", "The crystal's relaxation moved far from the starting structure.", "The strongest bonds, judged by their lengths, form chains, and the shortest contact between those is Ba–Ba at 4.59 Å.", "The spin density's absolute value adds up to 3.80 μB per formula unit, and the moments within atomic spheres, without their signs, to 0.14. Before it's relaxed, this state lies 18.1 meV per atom below the one without spin. Another pattern of the spins is too close in energy to rank, so the pattern is in doubt, and with it the bands near the Fermi level. DFT often gives a metal weak moments that the real one lacks, so this one's may not be real.", "Its bands and formation energy have no values with spin–orbit coupling, since the run with it ended with other moments than the run without, which may or may not be the coupling's doing. Those runs have no gap, with the coupling or without it.", "The Ba–Ba contact of 4.59 Å isn't counted as a bond, but is at most 5% longer than the bonds in Ba metal, so the crystal's bonding may well be three-dimensional after all."]}, "run_times": {"relaxation_and_ground_state": ["The learned potential PET-MAD, first guess at the structure, which DFT may not use (22 atoms): 12 s on 4 vCPUs (Intel Xeon).", "r²SCAN+rVV10 single point, 3 runs (22 atoms): from 8 s (32 k-points, light settings) to 78 s (32 k-points, spin-polarised, light settings) on 16 vCPUs, summing to 2.2 min.", "r²SCAN+rVV10 relaxation, 3 runs (22 atoms): from 27 s (96 k-points, 2 steps) to 4.5 min (45 k-points, 14 steps) on 16 vCPUs, summing to 5.5 min.", "r²SCAN+rVV10 single point, 14 runs (spin-polarised): from 2.2 min (44 atoms, 16 k-points, light settings) to 20 min (44 atoms, 64 k-points) on 16 vCPUs (Intel Xeon), summing to 86 min.", "r²SCAN+rVV10 single point, 7 runs (22 atoms): from 86 s (32 k-points, light settings) to 12 min (32 k-points, spin-polarised, light settings) on 4 vCPUs (Intel Xeon), summing to 41 min.", "r²SCAN+rVV10 relaxation, 2 runs (22 atoms, spin-polarised): 5.4 min (45 k-points, 6 steps) and 13 min (128 k-points, 2 steps) on 16 vCPUs (Intel Xeon).", "r²SCAN+rVV10 single point with band energies (22 atoms, 128 k-points, bands at 77 k-points, spin-polarised): 17 min on 16 vCPUs (Intel Xeon).", "r²SCAN+rVV10 single point with density of states (22 atoms, 3×3×3 k-mesh, 6×6×6 k-mesh for the density of states, spin-polarised): 8.7 min on 16 vCPUs (Intel Xeon).", "r²SCAN+rVV10+SOC single point with density of states (22 atoms, 3×3×3 k-mesh, 6×6×6 k-mesh for the density of states): 90 min on 16 vCPUs (Intel Xeon).", "Together these used 63 vCPU-hours."]}}